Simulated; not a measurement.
{"formula": "Rb3CaMn2Cl9", "space_group": "P-3m1", "property": "relaxed structure and formation energy", "method": {"name": "r²SCAN+U+rVV10 (U = 1.7 eV on Mn)", "program": "dft", "known_error": "On oxides and halides with a U in our tests, it missed measured formation enthalpies by 0.03 eV per atom and volumes by 2% on average. Its competing phases and elements may have used any of our builds. Put on one zero, their energies agreed within 0.13 meV per atom in nine of ten, but about one magnetic run in fifty ended in another state."}, "notes": ["A learned potential took the relaxation's first steps, and DFT finished it. No distortion of lower symmetry was looked for, except any that an order of spins or orbitals brings, so the crystal may be unstable against one.", "The hull is built from a list of measured and predicted phases of these elements, in the same method. Most of those were relaxed by a learned potential and then loosely by DFT, which in a few left the potential's cell as it was.", "The energies of the metals with a U, and of O₂, F₂ and Cl₂, each have a shift that is fitted to measured formation enthalpies.", "A label such as Rb1 counts that element's sites, in the structure's order.", "The formation energy is relative to bcc Rb, fcc Ca, Mn's fitted energy and Cl₂'s fitted energy.", "Our list of phases has no other structure of this formula, so none was compared.", "In our tests on five chlorides and bromides, the gap in r²SCAN with a U was up to 1.5 eV too narrow.", "r²SCAN+U+rVV10 can choose the wrong magnetic order, or give one to a crystal that really has none."], "values": {"formation_energy_eV_per_atom": -2.141, "energy_above_hull_meV_per_atom": 7, "band_gap_eV": 4.89, "gap_is_direct": false, "least_direct_gap_eV": 4.91, "density_g_per_cm3": 2.98, "volume_Å3_per_atom": 26.97, "magnetic_order": "antiferromagnetic", "kind_of_order_is_decided_in_this_method": true, "net_moment_μB_per_formula_unit": 0.0, "dimensions_of_bonding": 3, "is_polar": false, "nearest_neighbours_Å": {"Mn–Cl": 2.5, "Ca–Cl": 2.66, "Rb–Cl": 3.59}, "neighbours": {"Rb1": "12 Cl (6 at 3.61 and 6 at 3.62 Å) [RbCl₁₂ cuboctahedron]", "Rb2": "12 Cl (3 at 3.59, 6 at 3.62 and 3 at 3.69 Å) [RbCl₁₂ cuboctahedron]", "Ca": "6 Cl at 2.66 Å [CaCl₆ octahedron]", "Mn": "6 Cl (3 at 2.50 and 3 at 2.53 Å) [MnCl₆ octahedron]", "Cl1": "2 Mn at 2.53 Å (180° apart) and 4 Rb (2 at 3.59 and 2 at 3.62 Å)", "Cl2": "1 Mn at 2.50 Å, 1 Ca at 2.66 Å and 4 Rb (1 at 3.61, 2 at 3.62 and 1 at 3.69 Å)"}, "lowest_mixture_of_other_formulas": [{"formula": "RbMnCl3", "space_group": "P6_3/mmc", "share_of_atoms": 0.667, "formation_energy_eV_per_atom": -1.933, "structure_is_from": "the Materials Project"}, {"formula": "RbCaCl3", "space_group": "Pnma", "share_of_atoms": 0.333, "formation_energy_eV_per_atom": -2.578, "structure_is_from": "Alexandria"}], "energy_above_that_mixture_meV_per_atom": 7}, "structure": {"cell": {"a": 7.247, "c": 8.896}, "sites": [["Rb", "1a", 0, 0, 0], ["Rb", "2d", "1/3", "2/3", 0.3282], ["Ca", "1b", 0, 0, 0.5], ["Mn", "2d", "1/3", "2/3", 0.8398], ["Cl", "3e", 0.5, 0, 0], ["Cl", "6i", 0.1717, 0.8283, 0.6749]], "relaxed_in": "r²SCAN+U+rVV10 (U = 1.7 eV on Mn)", "before_relaxation": {"source": "a calculated one from the Alexandria database", "space_group": "P-3m1", "cell": {"a": 7.342, "c": 9.026}, "sites": [["Rb", "1a", 0, 0, 0], ["Rb", "2d", "1/3", "2/3", 0.3245], ["Ca", "1b", 0, 0, 0.5], ["Mn", "2d", "1/3", "2/3", 0.8393], ["Cl", "3e", 0.5, 0, 0], ["Cl", "6i", 0.1724, 0.8276, 0.676]]}}, "notes_on_the_results": {"notes": ["Through its 6 Cl, Ca shares corners with 6 Mn. Through its 6 Cl, Mn shares corners with 3 Ca and 3 Mn (Mn–Cl–Mn 180°). That count leaves out Rb.", "Occupations of the d shells' natural orbitals, out of 1 for each spin, with U = 1.7 eV on Mn: Mn, majority 1.00 × 3, 0.99 × 2 and minority 0.10 × 2, 0.03 × 3.", "The band gap is indirect, from A to Γ. The least direct gap lies at A."]}, "run_times": {"relaxation_and_ground_state": ["The learned potential PET-OMat, first guess at the structure, which DFT may not use (15 atoms): 8 s on 4 vCPUs (Intel Xeon).", "r²SCAN+U+rVV10 single point, 7 runs (spin-polarised): from 10 s (15 atoms, 18 k-points, light settings) to 19 s (15 atoms, 48 k-points, light settings) on 4 vCPUs, summing to 96 s.", "r²SCAN+U+rVV10 single point, 6 runs (spin-polarised): from 6 s (15 atoms, 5×5×5 k-mesh) to 16 s (30 atoms, 24 k-points, light settings) on 16 vCPUs, summing to 67 s.", "r²SCAN+U+rVV10 relaxation (15 atoms, 36 k-points, spin-polarised, 5 steps): 6 s on 16 vCPUs (AMD EPYC).", "r²SCAN+U+rVV10 single point with band energies, 2 runs (15 atoms, 5×5×5 k-mesh, spin-polarised): 8 s (bands at 6 k-points) and 44 s (bands at 25 k-points) on 16 vCPUs (AMD EPYC).", "Together these used 40 vCPU-minutes."]}}